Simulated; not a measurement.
{"material": "amorphous Si₀.₉Ga₀.₁O₁.₄₂N₀.₃₅ on 4H-SiC", "family": "amorphous insulators on GaN and silicon carbide", "design": {"channel": "4H-SiC", "host": "Si", "guest": "Ga", "share": 0.1, "nitrogen": 0.2}, "what": "one periodic stack of amorphous Si₀.₉Ga₀.₁O₁.₄₂N₀.₃₅ and 4H-SiC(0001), with two interfaces", "formula": "Ga4C120H24N16O66Si156", "method": "Quenched from the melt with the learned potential PET-MAD, and partly relaxed in r²SCAN with the channel's inner planes held. The barriers use this stack's line-up, HSE06 edges for the channel, and dielectric-dependent PBE0 edges for the vibrating glass. The channel is two mirrored halves, whose backs are capped with hydrogen and face each other across a gap.", "check_against_measurements": {"summary": "Barriers for holes were compared with 18 photoemission values from three groups, mostly of simple oxides on GaN. A change of insulator within one group's values was 0.63 eV off, against 1.03 eV for predicting no change, but among the metal oxides alone it was hardly better than predicting no change. Barriers for electrons failed the same check (1.6 eV off, no better than no change), and oxynitrides, the interface's own dipole and the other properties are unchecked.", "properties": {"barrier for holes": {"bar": "missed, with an error in a change of 0.63 eV, where 0.5 was allowed and predicting no change gives 1.03", "least_change_taken_as_resolved": "0.65 eV"}}, "failed": {"barrier for electrons": "an error in a change of 1.63 eV, against a bar of 0.50 and 1.60 for predicting no change"}}, "known_limit": "Against 12 measured cases on GaN and SiC, ten of this method's conduction edges were within about 0.8 eV, as often high as low. MgO's was about 3 eV too low, and that of an oxide of Al and Ti 1.5 eV too high. So a change in the barrier for electrons between insulators was no better than predicting none.", "caveats": ["By our own rule, a cell is partly crystallised if its cations' strongest Bragg peak is over half a perfect crystal's. Glassy ones have 0.15 to 0.4 of it, and some lie between.", "The hybrid's gaps of these glasses can miss those of real films by about 2 eV either way. Silica's is 9.9 eV against a measured 8.9 (Afanas'ev and Stesmans, 2000), and MgO's barriers on GaN are 2.3 eV for holes and 0.1 for electrons, against a measured 1.2 and 2.8 (Supardan and colleagues, 2019)."], "against_photoemission": "This very pair wasn't compared. In the check's SiO₂ on 4H-SiC, the insulator's conduction edge over the channel's valence edge is 0.13 eV above one group's measured value, and the barrier for holes is 0.88 eV above one group's measured value. Nitrogen moves the valence edge, and this design may miss by another amount.", "quench_ps": 13.8, "partly_crystallised": false, "strongest_bragg_peak_of_the_cations": 0.201, "barriers_ev": {"electrons": 2.88, "holes": 1.379}, "r2scan_gap_at_one_k_point_ev": 2.13, "largest_force_left_ev_angstrom": 0.053, "structure_from_learned_potential": {"lattice_angstrom": [[9.228, 5.328, 0.0], [-9.228, 5.328, 0.0], [0.0, 0.0, 45.04]], "sites_fractional": [["Si", 0.9994, 0.494, 0.6069], ["Si", 0.1667, 0.8307, 0.6116], ["Si", 0.0056, 0.9991, 0.6102], ["Si", 0.171, 0.3316, 0.6061], ["Si", 0.3295, 0.6595, 0.6074], ["Si", 0.3359, 0.1709, 0.6082], ["Si", 0.5019, 0.5003, 0.6038], ["Si", 0.66, 0.8299, 0.6115], ["Si", 0.4994, 0.0056, 0.6081], ["Si", 0.67, 0.3359, 0.6069], ["Si", 0.8283, 0.6613, 0.6088], ["Si", 0.8354, 0.1613, 0.6084], ["C", 0.165, 0.6653, 0.5952], ["C", 0.3301, 0.9995, 0.5955], ["C", 0.1677, 0.1637, 0.594], ["C", 0.3338, 0.4986, 0.5918], ["C", 0.4975, 0.8343, 0.5962], ["C", 0.5034, 0.3319, 0.5927], ["C", 0.668, 0.6703, 0.5945], ["C", 0.833, 0.9932, 0.5963], ["C", 0.6705, 0.1684, 0.5947], ["C", 0.8342, 0.4995, 0.5941], ["C", 0.9993, 0.8292, 0.5968], ["C", 0.0014, 0.3285, 0.5941], ["Si", 0.1664, 0.6671, 0.5528], ["Si", 0.3319, 0.9995, 0.553], ["Si", 0.1667, 0.1656, 0.5522], ["Si", 0.333, 0.4998, 0.5511], ["Si", 0.4999, 0.8337, 0.5531], ["Si", 0.5005, 0.3324, 0.5514], ["Si", 0.6677, 0.6688, 0.5524], ["Si", 0.8332, 0.998, 0.5534], ["Si", 0.6674, 0.1672, 0.5524], ["Si", 0.8331, 0.4999, 0.552], ["Si", 0.0, 0.8327, 0.5535], ["Si", 0.0002, 0.3322, 0.5522], ["C", 0.1667, 0.5, 0.5387], ["C", 0.3333, 0.8333, 0.5387], ["C", 0.1667, 1.0, 0.5387], ["C", 0.3333, 0.3333, 0.5387], ["C", 0.5, 0.6667, 0.5387], ["C", 0.5, 0.1667, 0.5387], ["C", 0.6667, 0.5, 0.5387], ["C", 0.8333, 0.8333, 0.5387], ["C", 0.6667, 1.0, 0.5387], ["C", 0.8333, 0.3333, 0.5387], ["C", 0.0, 0.6667, 0.5387], ["C", 0.0, 0.1667, 0.5387], ["Si", 0.1667, 0.5, 0.4966], ["Si", 0.3333, 0.8333, 0.4966], ["Si", 0.1667, 1.0, 0.4966], ["Si", 0.3333, 0.3333, 0.4966], ["Si", 0.5, 0.6667, 0.4966], ["Si", 0.5, 0.1667, 0.4966], ["Si", 0.6667, 0.5, 0.4966], ["Si", 0.8333, 0.8333, 0.4966], ["Si", 0.6667, 1.0, 0.4966], ["Si", 0.8333, 0.3333, 0.4966], ["Si", 0.0, 0.6667, 0.4966], ["Si", 0.0, 0.1667, 0.4966], ["C", 0.1667, 0.6667, 0.4826], ["C", 0.3333, 0.0, 0.4826], ["C", 0.1667, 0.1667, 0.4826], ["C", 0.3333, 0.5, 0.4826], ["C", 0.5, 0.8333, 0.4826], ["C", 0.5, 0.3333, 0.4826], ["C", 0.6667, 0.6667, 0.4826], ["C", 0.8333, 0.0, 0.4826], ["C", 0.6667, 0.1667, 0.4826], ["C", 0.8333, 0.5, 0.4826], ["C", 0.0, 0.8333, 0.4826], ["C", 0.0, 0.3333, 0.4826], ["Si", 0.1667, 0.6667, 0.4407], ["Si", 0.3333, 0.0, 0.4407], ["Si", 0.1667, 0.1667, 0.4407], ["Si", 0.3333, 0.5, 0.4407], ["Si", 0.5, 0.8333, 0.4407], ["Si", 0.5, 0.3333, 0.4407], ["Si", 0.6667, 0.6667, 0.4407], ["Si", 0.8333, 0.0, 0.4407], ["Si", 0.6667, 0.1667, 0.4407], ["Si", 0.8333, 0.5, 0.4407], ["Si", 0.0, 0.8333, 0.4407], ["Si", 0.0, 0.3333, 0.4407], ["C", 1.0, 0.5, 0.4269], ["C", 0.1667, 0.8333, 0.4269], ["C", 0.0, 0.0, 0.4269], ["C", 0.1667, 0.3333, 0.4269], ["C", 0.3333, 0.6667, 0.4269], ["C", 0.3333, 0.1667, 0.4269], ["C", 0.5, 0.5, 0.4269], ["C", 0.6667, 0.8333, 0.4269], ["C", 0.5, 1.0, 0.4269], ["C", 0.6667, 0.3333, 0.4269], ["C", 0.8333, 0.6667, 0.4269], ["C", 0.8333, 0.1667, 0.4269], ["Si", 1.0, 0.5, 0.3848], ["Si", 0.1667, 0.8333, 0.3848], ["Si", 0.0, 0.0, 0.3848], ["Si", 0.1667, 0.3333, 0.3848], ["Si", 0.3333, 0.6667, 0.3848], ["Si", 0.3333, 0.1667, 0.3848], ["Si", 0.5, 0.5, 0.3848], ["Si", 0.6667, 0.8333, 0.3848], ["Si", 0.5, 1.0, 0.3848], ["Si", 0.6667, 0.3333, 0.3848], ["Si", 0.8333, 0.6667, 0.3848], ["Si", 0.8333, 0.1667, 0.3848], ["C", 0.1667, 0.6667, 0.3708], ["C", 0.3333, 0.0, 0.3708], ["C", 0.1667, 0.1667, 0.3708], ["C", 0.3333, 0.5, 0.3708], ["C", 0.5, 0.8333, 0.3708], ["C", 0.5, 0.3333, 0.3708], ["C", 0.6667, 0.6667, 0.3708], ["C", 0.8333, 0.0, 0.3708], ["C", 0.6667, 0.1667, 0.3708], ["C", 0.8333, 0.5, 0.3708], ["C", 0.0, 0.8333, 0.3708], ["C", 0.0, 0.3333, 0.3708], ["H", 0.1667, 0.6667, 0.3471], ["H", 0.3333, 0.0, 0.3471], ["H", 0.1667, 0.1667, 0.3471], ["H", 0.3333, 0.5, 0.3471], ["H", 0.5, 0.8333, 0.3471], ["H", 0.5, 0.3333, 0.3471], ["H", 0.6667, 0.6667, 0.3471], ["H", 0.8333, 0.0, 0.3471], ["H", 0.6667, 0.1667, 0.3471], ["H", 0.8333, 0.5, 0.3471], ["H", 0.0, 0.8333, 0.3471], ["H", 0.0, 0.3333, 0.3471], ["Si", 0.0027, 0.5049, 0.0011], ["Si", 0.1664, 0.8354, 0.9995], ["Si", 0.0044, 0.9987, 0.9995], ["Si", 0.161, 0.3336, 0.001], ["Si", 0.3339, 0.671, 0.0008], ["Si", 0.3311, 0.1806, 0.997], ["Si", 0.5021, 0.5176, 0.0018], ["Si", 0.6746, 0.849, 0.9976], ["Si", 0.4977, 0.012, 0.9978], ["Si", 0.6687, 0.344, 0.9986], ["Si", 0.8378, 0.6728, 0.0019], ["Si", 0.8358, 0.1726, 0.9999], ["C", 0.17, 0.6724, 0.0148], ["C", 0.3317, 0.0097, 0.0118], ["C", 0.1656, 0.1693, 0.0138], ["C", 0.3309, 0.5029, 0.0144], ["C", 0.5033, 0.8427, 0.0117], ["C", 0.5001, 0.3436, 0.0121], ["C", 0.6706, 0.6791, 0.0141], ["C", 0.8393, 0.0068, 0.0131], ["C", 0.6671, 0.1734, 0.0125], ["C", 0.8349, 0.5039, 0.0149], ["C", 0.0038, 0.837, 0.0154], ["C", 0.9986, 0.3366, 0.0147], ["Si", 0.1671, 0.6679, 0.0562], ["Si", 0.3329, 0.0022, 0.0549], ["Si", 0.1666, 0.1663, 0.0558], ["Si", 0.3328, 0.5002, 0.0564], ["Si", 0.501, 0.8356, 0.055], ["Si", 0.4998, 0.3348, 0.0552], ["Si", 0.6675, 0.6693, 0.0561], ["Si", 0.8344, 0.0006, 0.0556], ["Si", 0.6666, 0.1679, 0.0552], ["Si", 0.8335, 0.5002, 0.0562], ["Si", 0.001, 0.8339, 0.0564], ["Si", 0.9993, 0.3334, 0.0563], ["C", 0.1667, 0.5, 0.0698], ["C", 0.3333, 0.8333, 0.0698], ["C", 0.1667, 1.0, 0.0698], ["C", 0.3333, 0.3333, 0.0698], ["C", 0.5, 0.6667, 0.0698], ["C", 0.5, 0.1667, 0.0698], ["C", 0.6667, 0.5, 0.0698], ["C", 0.8333, 0.8333, 0.0698], ["C", 0.6667, 1.0, 0.0698], ["C", 0.8333, 0.3333, 0.0698], ["C", 0.0, 0.6667, 0.0698], ["C", 0.0, 0.1667, 0.0698], ["Si", 0.1667, 0.5, 0.1118], ["Si", 0.3333, 0.8333, 0.1118], ["Si", 0.1667, 1.0, 0.1118], ["Si", 0.3333, 0.3333, 0.1118], ["Si", 0.5, 0.6667, 0.1118], ["Si", 0.5, 0.1667, 0.1118], ["Si", 0.6667, 0.5, 0.1118], ["Si", 0.8333, 0.8333, 0.1118], ["Si", 0.6667, 1.0, 0.1118], ["Si", 0.8333, 0.3333, 0.1118], ["Si", 0.0, 0.6667, 0.1118], ["Si", 0.0, 0.1667, 0.1118], ["C", 0.1667, 0.6667, 0.1258], ["C", 0.3333, 0.0, 0.1258], ["C", 0.1667, 0.1667, 0.1258], ["C", 0.3333, 0.5, 0.1258], ["C", 0.5, 0.8333, 0.1258], ["C", 0.5, 0.3333, 0.1258], ["C", 0.6667, 0.6667, 0.1258], ["C", 0.8333, 0.0, 0.1258], ["C", 0.6667, 0.1667, 0.1258], ["C", 0.8333, 0.5, 0.1258], ["C", 0.0, 0.8333, 0.1258], ["C", 0.0, 0.3333, 0.1258], ["Si", 0.1667, 0.6667, 0.1677], ["Si", 0.3333, 0.0, 0.1677], ["Si", 0.1667, 0.1667, 0.1677], ["Si", 0.3333, 0.5, 0.1677], ["Si", 0.5, 0.8333, 0.1677], ["Si", 0.5, 0.3333, 0.1677], ["Si", 0.6667, 0.6667, 0.1677], ["Si", 0.8333, 0.0, 0.1677], ["Si", 0.6667, 0.1667, 0.1677], ["Si", 0.8333, 0.5, 0.1677], ["Si", 0.0, 0.8333, 0.1677], ["Si", 0.0, 0.3333, 0.1677], ["C", 1.0, 0.5, 0.1816], ["C", 0.1667, 0.8333, 0.1816], ["C", 0.0, 0.0, 0.1816], ["C", 0.1667, 0.3333, 0.1816], ["C", 0.3333, 0.6667, 0.1816], ["C", 0.3333, 0.1667, 0.1816], ["C", 0.5, 0.5, 0.1816], ["C", 0.6667, 0.8333, 0.1816], ["C", 0.5, 1.0, 0.1816], ["C", 0.6667, 0.3333, 0.1816], ["C", 0.8333, 0.6667, 0.1816], ["C", 0.8333, 0.1667, 0.1816], ["Si", 1.0, 0.5, 0.2236], ["Si", 0.1667, 0.8333, 0.2236], ["Si", 0.0, 0.0, 0.2236], ["Si", 0.1667, 0.3333, 0.2236], ["Si", 0.3333, 0.6667, 0.2236], ["Si", 0.3333, 0.1667, 0.2236], ["Si", 0.5, 0.5, 0.2236], ["Si", 0.6667, 0.8333, 0.2236], ["Si", 0.5, 1.0, 0.2236], ["Si", 0.6667, 0.3333, 0.2236], ["Si", 0.8333, 0.6667, 0.2236], ["Si", 0.8333, 0.1667, 0.2236], ["C", 0.1667, 0.6667, 0.2376], ["C", 0.3333, 0.0, 0.2376], ["C", 0.1667, 0.1667, 0.2376], ["C", 0.3333, 0.5, 0.2376], ["C", 0.5, 0.8333, 0.2376], ["C", 0.5, 0.3333, 0.2376], ["C", 0.6667, 0.6667, 0.2376], ["C", 0.8333, 0.0, 0.2376], ["C", 0.6667, 0.1667, 0.2376], ["C", 0.8333, 0.5, 0.2376], ["C", 0.0, 0.8333, 0.2376], ["C", 0.0, 0.3333, 0.2376], ["H", 0.1667, 0.6667, 0.2614], ["H", 0.3333, 0.0, 0.2614], ["H", 0.1667, 0.1667, 0.2614], ["H", 0.3333, 0.5, 0.2614], ["H", 0.5, 0.8333, 0.2614], ["H", 0.5, 0.3333, 0.2614], ["H", 0.6667, 0.6667, 0.2614], ["H", 0.8333, 0.0, 0.2614], ["H", 0.6667, 0.1667, 0.2614], ["H", 0.8333, 0.5, 0.2614], ["H", 0.0, 0.8333, 0.2614], ["H", 0.0, 0.3333, 0.2614], ["O", 0.8318, 0.1435, 0.644], ["O", 0.8749, 0.9964, 0.8037], ["O", 0.7255, 0.263, 0.7988], ["Si", 0.3046, 0.5864, 0.6773], ["N", 0.8704, 0.496, 0.9054], ["N", 0.6697, 0.3618, 0.9608], ["Si", 0.5244, 0.5387, 0.7073], ["Si", 0.5068, 0.0546, 0.9263], ["N", 0.156, 0.7324, 0.7185], ["Si", 0.5016, 0.1816, 0.66], ["Si", 0.0332, 0.0184, 0.6825], ["N", 0.842, 0.6816, 0.9646], ["Si", 0.4919, 0.2164, 0.8735], ["Si", 0.5003, 0.1271, 0.7297], ["N", 0.0187, 0.5065, 0.9633], ["O", 0.3826, 0.1668, 0.7429], ["O", 0.9437, 0.8005, 0.7967], ["Si", 0.4101, 0.6002, 0.9398], ["Si", 0.3532, 0.5301, 0.7587], ["Si", 0.8325, 0.8535, 0.7852], ["N", 0.3637, 0.2073, 0.6473], ["O", 0.6395, 0.4975, 0.8146], ["O", 0.3329, 0.7608, 0.8623], ["Ga", 0.8481, 0.4213, 0.9428], ["O", 0.0572, 0.5959, 0.8624], ["Si", 0.9771, 0.4478, 0.6777], ["O", 0.3205, 0.2112, 0.9604], ["N", 0.0768, 0.272, 0.8031], ["O", 0.6331, 0.8184, 0.6479], ["O", 0.9703, 0.7921, 0.9127], ["O", 0.1758, 0.9353, 0.7664], ["Si", 0.0078, 0.1761, 0.8925], ["O", 0.9095, 0.2082, 0.7535], ["Si", 0.8424, 0.1361, 0.6799], ["O", 0.2901, 0.3292, 0.8395], ["O", 0.0368, 0.0099, 0.646], ["O", 0.4562, 0.7091, 0.9113], ["O", 0.5004, 0.1552, 0.6938], ["O", 0.8128, 0.6438, 0.8627], ["O", 0.1389, 0.5013, 0.6881], ["O", 0.174, 0.0391, 0.8196], ["O", 0.6627, 0.3395, 0.6474], ["O", 0.4952, 0.4905, 0.6394], ["O", 0.8386, 0.1688, 0.9631], ["O", 0.2037, 0.5423, 0.8259], ["Si", 0.1644, 0.659, 0.9494], ["Si", 0.2081, 0.0634, 0.7421], ["Si", 0.5578, 0.5927, 0.809], ["O", 0.9905, 0.1401, 0.6897], ["O", 0.5658, 0.1563, 0.8497], ["O", 0.6556, 0.0558, 0.9197], ["Si", 0.725, 0.2303, 0.8331], ["O", 0.9789, 0.465, 0.6421], ["Ga", 0.1689, 0.8557, 0.6877], ["O", 0.3437, 0.4401, 0.9256], ["N", 0.0352, 0.1234, 0.8577], ["O", 0.4721, 0.5025, 0.7411], ["O", 0.1975, 0.3313, 0.6421], ["O", 0.5172, 0.5676, 0.9646], ["O", 0.5052, 0.0473, 0.6436], ["O", 0.866, 0.6825, 0.7327], ["Si", 0.3432, 0.7593, 0.898], ["Si", 0.9418, 0.4432, 0.8778], ["O", 0.1743, 0.7839, 0.8167], ["O", 0.9909, 0.3241, 0.8893], ["Si", 0.5958, 0.8262, 0.6839], ["O", 0.0148, 0.9735, 0.9631], ["N", 0.3687, 0.4698, 0.6865], ["O", 0.5143, 0.19, 0.9084], ["O", 0.3131, 0.6269, 0.6424], ["Ga", 0.8145, 0.3063, 0.763], ["O", 0.6152, 0.4657, 0.6925], ["Si", 0.2374, 0.4145, 0.817], ["O", 0.5613, 0.6264, 0.8449], ["Si", 0.9459, 0.1333, 0.8259], ["N", 0.1683, 0.02, 0.7033], ["N", 0.1461, 0.8078, 0.9608], ["O", 0.5626, 0.3885, 0.8694], ["Si", 0.3362, 0.78, 0.7259], ["N", 0.9024, 0.5452, 0.69], ["O", 0.1722, 0.828, 0.6479], ["Si", 0.2061, 0.1539, 0.8469], ["N", 0.3192, 0.6578, 0.9627], ["O", 0.3174, 0.1354, 0.8683], ["O", 0.8958, 0.8624, 0.6905], ["O", 0.6594, 0.2311, 0.739], ["O", 0.1471, 0.1971, 0.912], ["Si", 0.9688, 0.6115, 0.7263], ["O", 0.3607, 0.6835, 0.7506], ["Si", 0.9935, 0.8179, 0.9486], ["Si", 0.7681, 0.0322, 0.9393], ["O", 0.6833, 0.602, 0.9117], ["O", 0.1889, 0.4095, 0.7511], ["O", 0.8237, 0.3758, 0.8517], ["O", 0.8425, 0.8933, 0.7497], ["O", 0.9435, 0.4939, 0.7504], ["O", 0.8633, 0.2889, 0.6899], ["O", 0.8792, 0.05, 0.9131], ["Si", 0.1199, 0.8886, 0.8009], ["O", 0.1867, 0.6513, 0.9139], ["O", 0.6631, 0.7329, 0.789], ["O", 0.1228, 0.1439, 0.7525], ["O", 0.7996, 0.6274, 0.6447], ["N", 0.6396, 0.7206, 0.7058], ["Si", 0.1923, 0.6752, 0.8404], ["O", 0.8057, 0.1363, 0.8387], ["O", 0.6971, 0.9969, 0.6922], ["N", 0.4109, 0.7553, 0.6926], ["O", 0.4322, 0.9517, 0.7331], ["O", 0.3801, 0.9159, 0.9097], ["N", 0.3873, 0.5102, 0.7944], ["Ga", 0.6663, 0.5316, 0.9482], ["Si", 0.0673, 0.2528, 0.7646], ["Si", 0.2395, 0.2822, 0.9407], ["O", 0.1476, 0.3158, 0.965], ["Si", 0.6489, 0.5354, 0.8507], ["O", 0.4866, 0.0335, 0.962], ["Si", 0.8397, 0.6385, 0.8982], ["Si", 0.3523, 0.3637, 0.6566], ["O", 0.6918, 0.8848, 0.9606], ["Si", 0.7507, 0.5065, 0.6707], ["Si", 0.8104, 0.7902, 0.7212]]}, "structure_after_r2scan": {"lattice_angstrom": [[9.228, 5.328, 0.0], [-9.228, 5.328, 0.0], [0.0, 0.0, 45.04]], "sites_fractional": [["Si", 0.9978, 0.4917, 0.6073], ["Si", 0.1651, 0.8279, 0.6117], ["Si", 0.0038, 0.9967, 0.6105], ["Si", 0.1696, 0.33, 0.6063], ["Si", 0.328, 0.6574, 0.6077], ["Si", 0.334, 0.1684, 0.6085], ["Si", 0.5005, 0.4986, 0.6041], ["Si", 0.6585, 0.8277, 0.6118], ["Si", 0.4981, 0.0033, 0.6084], ["Si", 0.6684, 0.3334, 0.6072], ["Si", 0.8269, 0.6589, 0.6092], ["Si", 0.8342, 0.1593, 0.6089], ["C", 0.1636, 0.6628, 0.5952], ["C", 0.329, 0.9975, 0.5956], ["C", 0.166, 0.1618, 0.5941], ["C", 0.3329, 0.4974, 0.5919], ["C", 0.4962, 0.8324, 0.5964], ["C", 0.5021, 0.3303, 0.5929], ["C", 0.6669, 0.6683, 0.5946], ["C", 0.8318, 0.9917, 0.5965], ["C", 0.6695, 0.1663, 0.5949], ["C", 0.833, 0.4974, 0.5943], ["C", 0.9977, 0.8271, 0.5969], ["C", 0.0, 0.3269, 0.5942], ["Si", 0.166, 0.6665, 0.553], ["Si", 0.3317, 0.9993, 0.5531], ["Si", 0.1665, 0.1652, 0.5524], ["Si", 0.3328, 0.4997, 0.5513], ["Si", 0.4995, 0.8334, 0.5533], ["Si", 0.5004, 0.3321, 0.5517], ["Si", 0.6675, 0.6685, 0.5526], ["Si", 0.833, 0.9976, 0.5536], ["Si", 0.6674, 0.167, 0.5526], ["Si", 0.8329, 0.4995, 0.5523], ["Si", 0.9995, 0.8321, 0.5537], ["Si", 0.0001, 0.3318, 0.5524], ["C", 0.1667, 0.5, 0.5387], ["C", 0.3333, 0.8333, 0.5387], ["C", 0.1667, 1.0, 0.5387], ["C", 0.3333, 0.3333, 0.5387], ["C", 0.5, 0.6667, 0.5387], ["C", 0.5, 0.1667, 0.5387], ["C", 0.6667, 0.5, 0.5387], ["C", 0.8333, 0.8333, 0.5387], ["C", 0.6667, 1.0, 0.5387], ["C", 0.8333, 0.3333, 0.5387], ["C", 0.0, 0.6667, 0.5387], ["C", 0.0, 0.1667, 0.5387], ["Si", 0.1667, 0.5, 0.4966], ["Si", 0.3333, 0.8333, 0.4966], ["Si", 0.1667, 1.0, 0.4966], ["Si", 0.3333, 0.3333, 0.4966], ["Si", 0.5, 0.6667, 0.4966], ["Si", 0.5, 0.1667, 0.4966], ["Si", 0.6667, 0.5, 0.4966], ["Si", 0.8333, 0.8333, 0.4966], ["Si", 0.6667, 1.0, 0.4966], ["Si", 0.8333, 0.3333, 0.4966], ["Si", 0.0, 0.6667, 0.4966], ["Si", 0.0, 0.1667, 0.4966], ["C", 0.1667, 0.6667, 0.4826], ["C", 0.3333, 0.0, 0.4826], ["C", 0.1667, 0.1667, 0.4826], ["C", 0.3333, 0.5, 0.4826], ["C", 0.5, 0.8333, 0.4826], ["C", 0.5, 0.3333, 0.4826], ["C", 0.6667, 0.6667, 0.4826], ["C", 0.8333, 0.0, 0.4826], ["C", 0.6667, 0.1667, 0.4826], ["C", 0.8333, 0.5, 0.4826], ["C", 0.0, 0.8333, 0.4826], ["C", 0.0, 0.3333, 0.4826], ["Si", 0.1667, 0.6667, 0.4407], ["Si", 0.3333, 0.0, 0.4407], ["Si", 0.1667, 0.1667, 0.4407], ["Si", 0.3333, 0.5, 0.4407], ["Si", 0.5, 0.8333, 0.4407], ["Si", 0.5, 0.3333, 0.4407], ["Si", 0.6667, 0.6667, 0.4407], ["Si", 0.8333, 0.0, 0.4407], ["Si", 0.6667, 0.1667, 0.4407], ["Si", 0.8333, 0.5, 0.4407], ["Si", 0.0, 0.8333, 0.4407], ["Si", 0.0, 0.3333, 0.4407], ["C", 1.0, 0.5, 0.4269], ["C", 0.1667, 0.8333, 0.4269], ["C", 0.0, 0.0, 0.4269], ["C", 0.1667, 0.3333, 0.4269], ["C", 0.3333, 0.6667, 0.4269], ["C", 0.3333, 0.1667, 0.4269], ["C", 0.5, 0.5, 0.4269], ["C", 0.6667, 0.8333, 0.4269], ["C", 0.5, 1.0, 0.4269], ["C", 0.6667, 0.3333, 0.4269], ["C", 0.8333, 0.6667, 0.4269], ["C", 0.8333, 0.1667, 0.4269], ["Si", 1.0, 0.5, 0.3848], ["Si", 0.1667, 0.8333, 0.3848], ["Si", 0.0, 0.0, 0.3848], ["Si", 0.1667, 0.3333, 0.3848], ["Si", 0.3333, 0.6667, 0.3848], ["Si", 0.3333, 0.1667, 0.3848], ["Si", 0.5, 0.5, 0.3848], ["Si", 0.6667, 0.8333, 0.3848], ["Si", 0.5, 1.0, 0.3848], ["Si", 0.6667, 0.3333, 0.3848], ["Si", 0.8333, 0.6667, 0.3848], ["Si", 0.8333, 0.1667, 0.3848], ["C", 0.1667, 0.6667, 0.3708], ["C", 0.3333, 0.0, 0.3708], ["C", 0.1667, 0.1667, 0.3708], ["C", 0.3333, 0.5, 0.3708], ["C", 0.5, 0.8333, 0.3708], ["C", 0.5, 0.3333, 0.3708], ["C", 0.6667, 0.6667, 0.3708], ["C", 0.8333, 0.0, 0.3708], ["C", 0.6667, 0.1667, 0.3708], ["C", 0.8333, 0.5, 0.3708], ["C", 0.0, 0.8333, 0.3708], ["C", 0.0, 0.3333, 0.3708], ["H", 0.1667, 0.6667, 0.3471], ["H", 0.3333, 0.0, 0.3471], ["H", 0.1667, 0.1667, 0.3471], ["H", 0.3333, 0.5, 0.3471], ["H", 0.5, 0.8333, 0.3471], ["H", 0.5, 0.3333, 0.3471], ["H", 0.6667, 0.6667, 0.3471], ["H", 0.8333, 0.0, 0.3471], ["H", 0.6667, 0.1667, 0.3471], ["H", 0.8333, 0.5, 0.3471], ["H", 0.0, 0.8333, 0.3471], ["H", 0.0, 0.3333, 0.3471], ["Si", 0.0006, 0.5013, 0.0012], ["Si", 0.1649, 0.8315, 0.9994], ["Si", 0.0036, 0.9954, 0.9995], ["Si", 0.1597, 0.3298, 0.0011], ["Si", 0.3322, 0.6671, 0.0008], ["Si", 0.3304, 0.1773, 0.9974], ["Si", 0.5005, 0.5137, 0.0018], ["Si", 0.6728, 0.845, 0.998], ["Si", 0.4965, 0.0079, 0.9979], ["Si", 0.6672, 0.3403, 0.999], ["Si", 0.836, 0.67, 0.002], ["Si", 0.834, 0.1689, 1.0], ["C", 0.1687, 0.6693, 0.0148], ["C", 0.3307, 0.0064, 0.0117], ["C", 0.1645, 0.1661, 0.014], ["C", 0.3296, 0.4996, 0.0144], ["C", 0.5015, 0.8394, 0.0118], ["C", 0.4989, 0.3407, 0.0124], ["C", 0.6687, 0.6757, 0.0143], ["C", 0.8386, 0.0039, 0.0131], ["C", 0.6658, 0.1697, 0.0127], ["C", 0.8336, 0.5014, 0.0151], ["C", 0.0028, 0.8342, 0.0155], ["C", 0.9972, 0.3333, 0.0147], ["Si", 0.1668, 0.6674, 0.0561], ["Si", 0.3324, 0.0014, 0.0548], ["Si", 0.1662, 0.1657, 0.0557], ["Si", 0.3325, 0.4995, 0.0562], ["Si", 0.5007, 0.8349, 0.055], ["Si", 0.4996, 0.3344, 0.0552], ["Si", 0.6672, 0.6689, 0.056], ["Si", 0.8345, 0.0004, 0.0554], ["Si", 0.6665, 0.1673, 0.0552], ["Si", 0.8334, 0.4999, 0.0561], ["Si", 0.001, 0.8335, 0.0564], ["Si", 0.999, 0.3328, 0.0562], ["C", 0.1667, 0.5, 0.0698], ["C", 0.3333, 0.8333, 0.0698], ["C", 0.1667, 1.0, 0.0698], ["C", 0.3333, 0.3333, 0.0698], ["C", 0.5, 0.6667, 0.0698], ["C", 0.5, 0.1667, 0.0698], ["C", 0.6667, 0.5, 0.0698], ["C", 0.8333, 0.8333, 0.0698], ["C", 0.6667, 1.0, 0.0698], ["C", 0.8333, 0.3333, 0.0698], ["C", 0.0, 0.6667, 0.0698], ["C", 0.0, 0.1667, 0.0698], ["Si", 0.1667, 0.5, 0.1118], ["Si", 0.3333, 0.8333, 0.1118], ["Si", 0.1667, 1.0, 0.1118], ["Si", 0.3333, 0.3333, 0.1118], ["Si", 0.5, 0.6667, 0.1118], ["Si", 0.5, 0.1667, 0.1118], ["Si", 0.6667, 0.5, 0.1118], ["Si", 0.8333, 0.8333, 0.1118], ["Si", 0.6667, 1.0, 0.1118], ["Si", 0.8333, 0.3333, 0.1118], ["Si", 0.0, 0.6667, 0.1118], ["Si", 0.0, 0.1667, 0.1118], ["C", 0.1667, 0.6667, 0.1258], ["C", 0.3333, 0.0, 0.1258], ["C", 0.1667, 0.1667, 0.1258], ["C", 0.3333, 0.5, 0.1258], ["C", 0.5, 0.8333, 0.1258], ["C", 0.5, 0.3333, 0.1258], ["C", 0.6667, 0.6667, 0.1258], ["C", 0.8333, 0.0, 0.1258], ["C", 0.6667, 0.1667, 0.1258], ["C", 0.8333, 0.5, 0.1258], ["C", 0.0, 0.8333, 0.1258], ["C", 0.0, 0.3333, 0.1258], ["Si", 0.1667, 0.6667, 0.1677], ["Si", 0.3333, 0.0, 0.1677], ["Si", 0.1667, 0.1667, 0.1677], ["Si", 0.3333, 0.5, 0.1677], ["Si", 0.5, 0.8333, 0.1677], ["Si", 0.5, 0.3333, 0.1677], ["Si", 0.6667, 0.6667, 0.1677], ["Si", 0.8333, 0.0, 0.1677], ["Si", 0.6667, 0.1667, 0.1677], ["Si", 0.8333, 0.5, 0.1677], ["Si", 0.0, 0.8333, 0.1677], ["Si", 0.0, 0.3333, 0.1677], ["C", 1.0, 0.5, 0.1816], ["C", 0.1667, 0.8333, 0.1816], ["C", 0.0, 0.0, 0.1816], ["C", 0.1667, 0.3333, 0.1816], ["C", 0.3333, 0.6667, 0.1816], ["C", 0.3333, 0.1667, 0.1816], ["C", 0.5, 0.5, 0.1816], ["C", 0.6667, 0.8333, 0.1816], ["C", 0.5, 1.0, 0.1816], ["C", 0.6667, 0.3333, 0.1816], ["C", 0.8333, 0.6667, 0.1816], ["C", 0.8333, 0.1667, 0.1816], ["Si", 1.0, 0.5, 0.2236], ["Si", 0.1667, 0.8333, 0.2236], ["Si", 0.0, 0.0, 0.2236], ["Si", 0.1667, 0.3333, 0.2236], ["Si", 0.3333, 0.6667, 0.2236], ["Si", 0.3333, 0.1667, 0.2236], ["Si", 0.5, 0.5, 0.2236], ["Si", 0.6667, 0.8333, 0.2236], ["Si", 0.5, 1.0, 0.2236], ["Si", 0.6667, 0.3333, 0.2236], ["Si", 0.8333, 0.6667, 0.2236], ["Si", 0.8333, 0.1667, 0.2236], ["C", 0.1667, 0.6667, 0.2376], ["C", 0.3333, 0.0, 0.2376], ["C", 0.1667, 0.1667, 0.2376], ["C", 0.3333, 0.5, 0.2376], ["C", 0.5, 0.8333, 0.2376], ["C", 0.5, 0.3333, 0.2376], ["C", 0.6667, 0.6667, 0.2376], ["C", 0.8333, 0.0, 0.2376], ["C", 0.6667, 0.1667, 0.2376], ["C", 0.8333, 0.5, 0.2376], ["C", 0.0, 0.8333, 0.2376], ["C", 0.0, 0.3333, 0.2376], ["H", 0.1667, 0.6667, 0.2614], ["H", 0.3333, 0.0, 0.2614], ["H", 0.1667, 0.1667, 0.2614], ["H", 0.3333, 0.5, 0.2614], ["H", 0.5, 0.8333, 0.2614], ["H", 0.5, 0.3333, 0.2614], ["H", 0.6667, 0.6667, 0.2614], ["H", 0.8333, 0.0, 0.2614], ["H", 0.6667, 0.1667, 0.2614], ["H", 0.8333, 0.5, 0.2614], ["H", 0.0, 0.8333, 0.2614], ["H", 0.0, 0.3333, 0.2614], ["O", 0.8306, 0.1401, 0.6444], ["O", 0.8665, 0.979, 0.8049], ["O", 0.7217, 0.2467, 0.7994], ["Si", 0.3017, 0.5816, 0.6773], ["N", 0.8669, 0.4829, 0.9057], ["N", 0.6676, 0.3565, 0.9613], ["Si", 0.5207, 0.5324, 0.7075], ["Si", 0.502, 0.0422, 0.9262], ["N", 0.1525, 0.7229, 0.7191], ["Si", 0.4975, 0.1765, 0.6606], ["Si", 0.0293, 0.0109, 0.6828], ["N", 0.8383, 0.6788, 0.9648], ["Si", 0.486, 0.201, 0.8736], ["Si", 0.4935, 0.1173, 0.7303], ["N", 0.014, 0.5007, 0.9635], ["O", 0.374, 0.1542, 0.7434], ["O", 0.9369, 0.7849, 0.7969], ["Si", 0.4063, 0.5924, 0.9399], ["Si", 0.3478, 0.5167, 0.7589], ["Si", 0.8256, 0.8383, 0.7858], ["N", 0.3616, 0.2044, 0.6478], ["O", 0.6351, 0.4804, 0.8147], ["O", 0.3263, 0.7476, 0.8621], ["Ga", 0.8428, 0.4052, 0.9429], ["O", 0.0519, 0.5797, 0.8621], ["Si", 0.9742, 0.4425, 0.6779], ["O", 0.3192, 0.2071, 0.9609], ["N", 0.0698, 0.2555, 0.8035], ["O", 0.6309, 0.8134, 0.6482], ["O", 0.9655, 0.7796, 0.9127], ["O", 0.1687, 0.9209, 0.7665], ["Si", 0.0051, 0.1643, 0.8928], ["O", 0.9032, 0.1979, 0.7535], ["Si", 0.8416, 0.1316, 0.6804], ["O", 0.2849, 0.3128, 0.8395], ["O", 0.0333, 0.0042, 0.6462], ["O", 0.4525, 0.6997, 0.9112], ["O", 0.495, 0.1475, 0.6943], ["O", 0.8081, 0.6282, 0.8626], ["O", 0.136, 0.495, 0.6881], ["O", 0.1677, 0.022, 0.8199], ["O", 0.6603, 0.3354, 0.648], ["O", 0.4925, 0.4871, 0.6397], ["O", 0.8329, 0.1642, 0.9629], ["O", 0.1999, 0.5268, 0.8262], ["Si", 0.1601, 0.6506, 0.9492], ["Si", 0.1996, 0.0495, 0.7423], ["Si", 0.552, 0.5744, 0.809], ["O", 0.9899, 0.1354, 0.6899], ["O", 0.5599, 0.1394, 0.8502], ["O", 0.6509, 0.0438, 0.9197], ["Si", 0.7194, 0.2137, 0.8336], ["O", 0.974, 0.4599, 0.6424], ["Ga", 0.1653, 0.8449, 0.6879], ["O", 0.3394, 0.4323, 0.9259], ["N", 0.0308, 0.1084, 0.8583], ["O", 0.467, 0.4899, 0.7411], ["O", 0.196, 0.3291, 0.6422], ["O", 0.5153, 0.5632, 0.9646], ["O", 0.503, 0.0445, 0.6439], ["O", 0.8629, 0.6762, 0.7325], ["Si", 0.338, 0.7471, 0.8977], ["Si", 0.9364, 0.4288, 0.878], ["O", 0.1671, 0.7671, 0.8164], ["O", 0.9874, 0.3112, 0.8897], ["Si", 0.5935, 0.8209, 0.6842], ["O", 0.0152, 0.9676, 0.9632], ["N", 0.3657, 0.4651, 0.6866], ["O", 0.5092, 0.1774, 0.9086], ["O", 0.309, 0.6232, 0.6426], ["Ga", 0.8088, 0.296, 0.7634], ["O", 0.6129, 0.4611, 0.6926], ["Si", 0.2318, 0.3979, 0.817], ["O", 0.5548, 0.6076, 0.8449], ["Si", 0.94, 0.1175, 0.8265], ["N", 0.1613, 0.0068, 0.7036], ["N", 0.1417, 0.7993, 0.9609], ["O", 0.5574, 0.3731, 0.8696], ["Si", 0.3324, 0.7701, 0.7264], ["N", 0.9, 0.54, 0.6903], ["O", 0.1697, 0.8232, 0.6478], ["Si", 0.2006, 0.1376, 0.847], ["N", 0.3151, 0.6502, 0.9628], ["O", 0.3113, 0.1198, 0.8687], ["O", 0.888, 0.8588, 0.6909], ["O", 0.6515, 0.2223, 0.74], ["O", 0.1446, 0.1873, 0.9124], ["Si", 0.9651, 0.6039, 0.7269], ["O", 0.3573, 0.6713, 0.7505], ["Si", 0.9906, 0.8107, 0.9484], ["Si", 0.7651, 0.0249, 0.9395], ["O", 0.6801, 0.5895, 0.9116], ["O", 0.1832, 0.3962, 0.7517], ["O", 0.8164, 0.3592, 0.8523], ["O", 0.8357, 0.8829, 0.7505], ["O", 0.9355, 0.4852, 0.7511], ["O", 0.8615, 0.2839, 0.6905], ["O", 0.8774, 0.041, 0.9139], ["Si", 0.113, 0.8727, 0.8009], ["O", 0.1821, 0.6392, 0.9138], ["O", 0.657, 0.7157, 0.7894], ["O", 0.113, 0.1282, 0.753], ["O", 0.7964, 0.623, 0.645], ["N", 0.6344, 0.7142, 0.7065], ["Si", 0.1864, 0.6594, 0.8401], ["O", 0.8009, 0.121, 0.8398], ["O", 0.6959, 0.9917, 0.6926], ["N", 0.4085, 0.7501, 0.6927], ["O", 0.428, 0.9421, 0.7337], ["O", 0.3749, 0.9028, 0.91], ["N", 0.3816, 0.4936, 0.7944], ["Ga", 0.6657, 0.5255, 0.9484], ["Si", 0.0598, 0.2391, 0.7649], ["Si", 0.2363, 0.2746, 0.941], ["O", 0.1437, 0.3083, 0.9652], ["Si", 0.6443, 0.519, 0.8506], ["O", 0.4841, 0.025, 0.962], ["Si", 0.8357, 0.6245, 0.8981], ["Si", 0.3498, 0.3602, 0.6567], ["O", 0.6907, 0.8796, 0.9611], ["Si", 0.7486, 0.5019, 0.6709], ["Si", 0.8057, 0.7833, 0.7217]]}, "definitions": "The barrier for holes is the channel's valence edge less the insulator's, and that for electrons is the insulator's conduction edge less the channel's. By our own rule, the glass's valence edge passes over one filled level for every 20 anions, which in oxides usually puts it 0.2 to 0.7 eV under the highest, and with nitrogen can put it further. Its conduction edge passes over up to as many empty levels that are spread over fewer than ten atoms.", "run_times": ["r²SCAN and HSE06 on the channel's crystal (8 atoms): 8 s on 16 vCPUs (Intel Xeon).", "melt, quench and vibrations of the glass with PET-MAD, 6 runs (119 atoms): 2,761 to 3,071 s each on 4 vCPUs (AMD EPYC).", "r²SCAN relaxation of the glass in the DFT code, 5 runs (119 atoms): 201 to 391 s each on 16 vCPUs (Intel Xeon).", "levels of the glass in the DFT code, once with HSE06 and twice with dielectric-dependent PBE0, 5 runs (119 atoms): 186 to 902 s each on 16 vCPUs (AMD EPYC, Intel Xeon).", "r²SCAN relaxation of the glass in the DFT code, with no result: 1,004 s on 16 vCPUs (Intel Xeon).", "melt and quench of the insulator on the channel with PET-MAD, 10 runs (290 atoms): 776 to 1,703 s each on 16 vCPUs (AMD EPYC, Intel Xeon).", "r²SCAN relaxation of the stack in the DFT code, 10 runs (386 atoms): 188 to 549 s each on 16 vCPUs (Intel Xeon)."]}